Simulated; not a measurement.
{"formula": "Na3Dy2YTe6", "space_group": "C2/m", "property": "effective masses", "method": {"name": "r²SCAN+rVV10 without spin–orbit coupling or phonons, as the bare bands' conductivity masses, averaged over each edge's carriers at 300 K", "program": "Our DFT code and BoltzTraP2 26.3.1", "known_error": "We have no test with 4f electrons in the core, and in our tests against HSE06 with spin–orbit coupling, r²SCAN's mean masses were 8% off for the electrons of 12 semiconductors and 13% off for the holes of nine, which were mostly too light."}, "notes": ["A carrier's mass is the harmonic mean over directions.", "The distance to the next band is the least at one k-point, among the states within 0.1 eV of the edge.", "Spin–orbit coupling on its heavy atoms can change the masses markedly.", "Real 4f levels, which are left out, can lie within the gap, and then take the place of a band edge.", "Coordinates of k are in the reciprocal axes of the conventional cell.", "The remaining notes are on the crystal's structure and ground state.", "Dy is calculated as trivalent, with its 4f electrons held in the core, so their moment and levels are left out. Its PAW file is pslibrary's, regenerated with an added f projector that was set by agreement with VASP.", "The gap in r²SCAN+rVV10 is typically 20 to 30% too narrow, by our tests.", "With spin–orbit coupling a gap in r²SCAN+rVV10 is usually too narrow, so it needn't be nearer the real one than the gap without.", "The ground state's values with spin–orbit coupling are our DFT code's without it, plus the changes that VASP finds in r²SCAN, since our DFT code can't add it with our PAW files that hold 4f electrons in the core."], "caution": "The crystal's structure or ground state is in some doubt; see the notes after the results.", "values": {"electron_mass_mₑ": 0.45, "electron_masses_by_direction_mₑ": {"along b": 0.4, "along a": 0.4, "normal to the ab plane": 0.63}, "electron_density_of_states_mass_mₑ": 1.3, "effective_density_of_conduction_states_at_300_K_per_cm3": 3.5e+19, "conduction_bottom_at": "zone-boundary point k = (0, 1, 0)", "distance_to_the_next_conduction_band_eV": 0.33, "hole_mass_mₑ": 0.52, "hole_masses_by_direction_mₑ": {"along b": 0.37, "along a": 0.37, "normal to the ab plane": 2.4}, "hole_density_of_states_mass_mₑ": 1.0, "effective_density_of_valence_states_at_300_K_per_cm3": 2.7e+19, "valence_top_at": "Γ", "distance_to_the_next_valence_band_eV": 0.0}, "structure": {"cell": {"a": 7.604, "b": 13.167, "c": 7.847, "beta": 108.84}, "sites": [["Na", "2a", 0, 0, 0], ["Na", "4g", 0, 0.3336, 0], ["Dy", "4h", 0, 0.1667, 0.5], ["Y", "2d", 0, 0.5, 0.5], ["Te", "4i", 0.2446, 0, 0.7354], ["Te", "8j", 0.2455, 0.333, 0.7354]], "relaxed_in": "r²SCAN+rVV10", "starting_structure": "a calculated one from the Alexandria database"}, "ground_state": {"method": "r²SCAN+rVV10", "program": "our DFT code", "energy_above_hull_meV_per_atom": 0, "magnetic_order_without_4f_moments": "none"}, "notes_on_the_results": {"notes": ["Two bands meet at the valence top, to within 5 meV.", "The remaining notes are on the crystal's structure and ground state.", "The ground state's band edges weren't searched for again with spin–orbit coupling, so its gap with that may be too wide."]}, "run_times": {"this_property": ["Our DFT code, r²SCAN+rVV10 single point with band energies, 6 runs (12 atoms, 3×3×3 k-mesh): from 12 s (bands at 320 k-points) to 32 s (bands at 259 k-points) on 16 vCPUs, summing to 2.2 min.", "BoltzTraP2, band interpolation and Boltzmann transport (12 atoms, 6 bands, 768 irreducible k-points): 29 s on 4 vCPUs (AMD EPYC).", "Together these used 37 vCPU-minutes."]}}